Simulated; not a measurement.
{"formula": "Hg2GeO4", "space_group": "Fddd", "property": "phonon spectrum", "method": {"name": "harmonic phonons by finite displacements in r²SCAN+rVV10", "program": "The DFT code for the forces and phonopy 4.13 for the interpolation, with our own scripts for the force constants and sums", "known_error": "In our tests of r²SCAN on insulators without moments, the highest optical frequency at Γ, without any longitudinal shift, was typically 1.3% from the measured one (91 crystals) and the entropy at 298 K 1.2% (62), with nine in ten within about 6 and 4%, but one soft polar mode was 30% too low."}, "notes": ["The force constants are from frozen waves at 5 distinct wavevectors, on a superlattice that is at least 12 Å across.", "The LO–TO splitting is from Born charges and ε∞ found by perturbation theory with r²SCAN.", "The optical frequencies at Γ are without the shift of the longitudinal modes.", "The sums over the modes are given whether or not the crystal survives to each temperature, and leave out anharmonicity and thermal expansion.", "An instability between the calculated wavevectors could be missed, as could a weak one to a uniform strain.", "The Debye temperature is that of a Debye spectrum with the same mean frequency, and can lie far from the usual one, which rests on the sound waves.", "The dispersion's lines are in the reciprocal axes of the conventional cell, and run from Γ up to the wave that doubles the primitive cell. A point with * is interpolated, which is least sure for the lowest branches, and can make a real mode imaginary. At ζ = 0 the longitudinal modes have their shift for that direction.", "Wavevectors q are in the reciprocal axes of the conventional cell.", "The values leave out spin–orbit coupling.", "The remaining notes are on the crystal's structure and ground state.", "The gap in r²SCAN+rVV10 is typically 20 to 30% too narrow, by our tests."], "caution": "The crystal's structure or ground state is in some doubt; see the notes after the results.", "structure": {"origin_choice": 2, "cell": {"a": 6.639, "b": 10.483, "c": 11.529}, "sites": [["Hg", "16f", 0.125, 0.4512, 0.125], ["Ge", "8a", 0.125, 0.125, 0.125], ["O", "32h", 0.0187, 0.268, 0.4584]], "relaxed_in": "r²SCAN+rVV10", "starting_structure": "a measured one from the Crystallography Open Database"}, "values": {"has_imaginary_modes": false, "highest_frequency_cm-1": 796, "optical_frequencies_at_gamma_cm-1": [49, 58, 60, 61, 65, 67, 73, 85, 95, 118, 138, 138, 142, 154, 164, 170, 195, 211, 243, 262, 265, 292, 306, 353, 398, 420, 421, 437, 446, 457, 459, 706, 713, 717, 727, 743, 776, 779, 780], "highest_longitudinal_frequency_at_gamma_cm-1": 796, "frequencies_at_zone_boundary_cm-1": {"q = (0, 1, 0)": [29, 29, 44, 44, 58, 58, 64, 64, 69, 69, 87, 87, 145, 145, 152, 152, 161, 161, 161, 161, 249, 249, 261, 261, 296, 296, 399, 399, 412, 412, 440, 440, 480, 480, 709, 709, 722, 722, 766, 766, 789, 789], "q = (1/2, 1/2, 1/2)": [36, 45, 48, 50, 54, 60, 61, 77, 80, 80, 115, 116, 117, 130, 137, 150, 159, 164, 175, 183, 230, 249, 262, 264, 286, 296, 336, 384, 418, 425, 437, 441, 478, 482, 706, 712, 714, 761, 764, 781, 783, 786], "q = (0, 0, 1)": [37, 37, 56, 56, 60, 60, 81, 81, 96, 96, 119, 119, 128, 128, 133, 133, 148, 148, 181, 181, 239, 239, 255, 255, 288, 288, 346, 346, 394, 394, 469, 469, 477, 477, 723, 723, 753, 753, 760, 760, 793, 793], "q = (1, 0, 0)": [48, 48, 56, 56, 61, 61, 78, 78, 104, 104, 128, 128, 130, 130, 134, 134, 150, 150, 192, 192, 235, 235, 249, 249, 299, 299, 349, 349, 383, 383, 446, 446, 501, 501, 728, 728, 736, 736, 766, 766, 788, 788]}, "dispersion_cm-1": {"(ζ, 0, 0)": {"ζ = 0": [0, 0, 0, 49, 60, 61, 62, 65, 67, 73, 85, 95, 118, 138, 139, 154, 164, 170, 175, 195, 211, 262, 265, 292, 299, 306, 353, 403, 420, 421, 437, 446, 457, 459, 706, 717, 727, 743, 776, 776, 779, 780], "ζ = 1/2*": [32, 37, 56, 58, 62, 63, 68, 74, 75, 91, 97, 108, 124, 133, 137, 146, 155, 156, 183, 196, 219, 253, 264, 271, 293, 300, 332, 396, 404, 405, 425, 455, 478, 483, 707, 708, 728, 764, 766, 771, 782, 784], "ζ = 1": [48, 48, 56, 56, 61, 61, 78, 78, 104, 104, 128, 128, 130, 130, 134, 134, 150, 150, 192, 192, 235, 235, 249, 249, 299, 299, 349, 349, 383, 383, 446, 446, 501, 501, 728, 728, 736, 736, 766, 766, 788, 788]}, "(0, ζ, 0)": {"ζ = 0": [0, 0, 0, 49, 58, 60, 61, 65, 67, 73, 85, 95, 138, 139, 142, 153, 154, 164, 170, 195, 211, 243, 262, 265, 292, 306, 353, 398, 421, 437, 446, 457, 459, 484, 706, 713, 717, 727, 767, 776, 779, 780], "ζ = 1/2*": [14, 19, 37, 43, 56, 63, 63, 64, 65, 68, 86, 91, 140, 146, 149, 149, 153, 162, 167, 178, 229, 249, 259, 267, 290, 304, 367, 403, 418, 432, 437, 444, 473, 483, 706, 712, 718, 725, 764, 770, 785, 786], "ζ = 1": [29, 29, 44, 44, 58, 58, 64, 64, 69, 69, 87, 87, 145, 145, 152, 152, 161, 161, 161, 161, 249, 249, 261, 261, 296, 296, 399, 399, 412, 412, 440, 440, 480, 480, 709, 709, 722, 722, 766, 766, 789, 789]}, "(0, 0, ζ)": {"ζ = 0": [0, 0, 0, 49, 58, 60, 61, 65, 67, 73, 85, 95, 118, 138, 139, 142, 154, 164, 178, 195, 211, 243, 262, 269, 292, 306, 353, 398, 420, 421, 446, 457, 459, 466, 713, 717, 727, 743, 776, 779, 780, 796], "ζ = 1/2*": [17, 29, 59, 60, 66, 67, 69, 73, 78, 84, 89, 100, 122, 136, 139, 143, 144, 155, 163, 195, 231, 254, 257, 260, 277, 301, 365, 369, 372, 426, 459, 467, 467, 472, 717, 720, 733, 748, 773, 773, 784, 795], "ζ = 1": [37, 37, 56, 56, 60, 60, 81, 81, 96, 96, 119, 119, 128, 128, 133, 133, 148, 148, 181, 181, 239, 239, 255, 255, 288, 288, 346, 346, 394, 394, 469, 469, 477, 477, 723, 723, 753, 753, 760, 760, 793, 793]}}, "density_of_states": {"bin_width_cm-1": 40, "percent_of_modes": [3, 18, 7, 14, 6, 2, 8, 5, 2, 4, 5, 6, 2, 0, 0, 0, 0, 5, 5, 10]}, "mean_frequency_cm-1": 310, "mean_frequency_by_element_cm-1": {"Hg": 92, "Ge": 288, "O": 425}, "debye_temperature_of_the_mean_frequency_K": 595, "widest_gap_cm-1": 204, "branch_groups": [{"branches": 20, "range_cm-1": [0, 196], "kinetic_energy_percent": {"Hg": 57, "O": 29, "Ge": 14}}, {"branches": 6, "range_cm-1": [211, 306], "kinetic_energy_percent": {"O": 69, "Ge": 27}}, {"branches": 8, "range_cm-1": [328, 501], "kinetic_energy_percent": {"O": 85, "Ge": 10}}, {"branches": 8, "range_cm-1": [705, 796], "kinetic_energy_percent": {"O": 89, "Ge": 10}}], "zero_point_energy_meV_per_atom": 57.7, "vibrational_free_energy_meV_per_atom": {"50 K": 57, "100 K": 53, "200 K": 37, "298 K": 12, "600 K": -100, "1000 K": -305}, "vibrational_entropy_J_per_K_mol_atoms": {"50 K": 4.3, "100 K": 10.5, "200 K": 20.3, "298 K": 27.6, "600 K": 42.8, "1000 K": 55.0}, "isochoric_heat_capacity_J_per_K_mol_atoms": {"50 K": 6.5, "100 K": 11.4, "200 K": 16.9, "298 K": 19.8, "600 K": 23.3, "1000 K": 24.3}, "isochoric_specific_heat_at_298_K_J_per_g_K": 0.258, "mean_on_site_force_constant_N_per_m": {"Hg": 183, "Ge": 543, "O": 224}, "rms_displacement_along_one_axis_at_298_K_Å": {"Hg": 0.107, "Ge": 0.092, "O": 0.118}, "rms_displacement_along_one_axis_at_0_K_Å": {"Hg": 0.036, "Ge": 0.038, "O": 0.063}, "rms_displacement_by_axis_at_298_K_Å": {"Hg": {"a": 0.107, "b": 0.124, "c": 0.087}, "Ge": {"a": 0.093, "b": 0.101, "c": 0.08}, "O": {"a": 0.13, "b": 0.121, "c": 0.101}}}, "ground_state": {"method": "r²SCAN+rVV10", "program": "dft", "energy_above_hull_meV_per_atom": 18, "magnetic_order": "none"}, "notes_on_the_results": {"notes": ["The zone's boundary is listed only where a wave doubles the cell. The softest mode there has 78% of its kinetic energy on Hg, 12% on Ge and 10% on O.", "The remaining notes are on the crystal's structure and ground state.", "Learned potentials relaxed some other structures of this formula and put them higher, and DFT didn't calculate them, so one may still be lower."]}, "run_times": {"this_property": ["r²SCAN+rVV10 single point (14 atoms, 128 k-points): 14 s on 4 vCPUs (AMD EPYC).", "r²SCAN+rVV10 single point, 51 runs: from 9 s (14 atoms, 128 k-points) to 30 s (28 atoms, 64 k-points) on 16 vCPUs (AMD EPYC), summing to 17 min.", "r²SCAN DFPT permittivity and Born charges with their ground state (14 atoms, 5×5×5 k-mesh, further k-points of its own for the field's response): 54 s on 16 vCPUs (AMD EPYC).", "phonopy, phonon spectrum and thermal properties from given force constants (14 atoms): 7 s on 4 vCPUs (AMD EPYC).", "phonopy, phonon density of states from given force constants (14 atoms): 3 s on 4 vCPUs (AMD EPYC).", "phonopy, phonon dispersion from given force constants (14 atoms): 3 s on 4 vCPUs (AMD EPYC).", "Together these used 4.9 vCPU-hours."]}}